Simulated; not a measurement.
{"material": "amorphous SiO₂/largely crystalline HfO₂ with an oxide layer of 50% Gd and 50% Sc, at 3.6×10¹⁴ cations/cm²", "family": "thinner and thicker dipole layers between amorphous silica and largely crystalline hafnia", "design": {"dopant": "Gd", "codopant": "Sc", "share": 50, "cations": 4}, "added_cations_1e14_per_cm2": {"Gd": 1.81, "Sc": 1.81}, "method": "Learned potentials made this structure. NEP89 quenched the two films, and PET-MAD relaxed them, and then, with every mass set to 25 u, melted the middle of the stack at 5000 K, held it at 3200 K for 4.5 ps, cooled it to 1400 K in 9 ps and then to 100 K, and relaxed it. r²SCAN in VASP at 420 eV (PAW, Γ point, dipole correction) then relaxed it for up to 12 steps, towards 0.12 eV/Å. Atoms tagged 0 stayed where the potentials put them, and those tagged 2 moved as one body. A threshold shift is the vacuum step of a blank, which is the same stack with a layer of HfO₂, less this stack's. The learned potential is poor for open 4f shells, so it melted Y in place of Gd, and only the DFT relaxation tells the two apart. There Gd is trivalent, with its 4f electrons held in the core, so their levels are left out of the gap. Our DFT code has no PAW file of Eu, Gd or Yb with 4f in the core, so VASP calculated these cells. The undoped ones are our DFT code's. The blank's layer has as many cations as this one. What HSE06 adds to the blank is taken from a blank with eight. No cell was tested for whether bonds still join the silica to the hafnia.", "check_against_measurements": "At this dose the method failed its check. With La, Al and Y, mean shifts from the blank were 0.165 V off, where predicting no shift gives 0.166, though the three came out in the measured order. From the stack with no layer, which wasn't the check's zero, they were 0.05 V off. The measured values were interpolated or scaled from other doses, and the other elements and quantities are unchecked at this one. Measured with Gd alone, in other stacks: about −0.35 V from a cap of unknown dose, though +0.11 V without the gate's silicon overlayer (Caraveo-Frescas et al., Applied Physics Letters, 2012). Measured with Sc alone, in other stacks: −0.05 V for a whole film of its oxide, with fixed charge taken out (Adachi et al., ECS Transactions 11(4), 157, 2007).", "limits": "There is no silicon channel, gate metal or fixed charge, and the layer was put at the interface by hand. The potentials have no explicit long-range electrostatics. PET-MAD's energies favour large dipoles more than r²SCAN's do, so it probably exaggerates differences between layers. The slab's free faces can set its gap. The melt's height is fixed by an assumed volume for each oxide, which the added thickness mostly repeats.", "note": "This is one small glass. Its step scatters from glass to glass by 0.6 to 1.2 V, depending on the layer, so only the mean of many is a prediction. A state's shares are of its weight inside VASP's PAW spheres, and another division would give other shares.", "zero_of_the_shifts": "The blank only adds HfO₂ to HfO₂, which should shift nothing, yet its vacuum step lies 0.21 ± 0.05 V from that of the stack with no layer, for an unknown cause. So the zero of these shifts is unsure by about that much, and those from the blank were mostly more negative than the measured ones. This layer's mean shift is negative from the blank and positive from the stack with no layer, so the calculation doesn't show which way it moves a threshold.", "threshold_shift_of_all_cells_V": {"mean": -0.132, "standard_error": 0.083, "cells": 128, "mean_from_the_stack_with_no_layer": 0.081}, "r2SCAN": {"vacuum_step_hafnia_less_silica_eV": -0.742, "slab_gap_eV": 4.453, "highest_filled_state_shares": {"O": 0.9, "Si": 0.0, "Hf": 0.09, "Sc": 0.0, "Gd": 0.0}, "lowest_empty_state_shares": {"O": 0.17, "Si": 0.0, "Hf": 0.8, "Sc": 0.02, "Gd": 0.01}, "threshold_shift_V": -1.629, "largest_force_left_eV_per_angstrom": 0.131, "dopants": {"Gd": {"effective_coordination_number": 5.08, "oxygen_bond_angstrom": 2.273, "share_of_its_oxygens_on_Si": 0.67, "share_of_its_oxygens_on_Hf": 0.33}, "Sc": {"effective_coordination_number": 4.48, "oxygen_bond_angstrom": 2.108, "share_of_its_oxygens_on_Si": 0.73, "share_of_its_oxygens_on_Hf": 0.45}}, "Si_O_Si_bridges": 41, "oxygens_on_one_Si": 14, "O_O_bonds": 0}, "structure_from_the_learned_potentials": {"cell_angstrom": [10.5, 10.5, 28.0], "elements": "O O Si O Si Si Si O O O O Si O O O O O O O Si O Si O Si O Si Si O O Si O Si O O O O O Si O O Si O Si Si O O Si O O O O Si Si O O O Si O Si O O O O O O O O Si O Si Si O O O O O Hf O O Hf Hf Hf O O Hf O O O O O Hf O O Hf Hf Hf Hf O O O O O Hf O Hf O O O Hf O O O O O O O Hf Hf Hf Hf Hf O Hf Hf O O O O O O Hf O O Hf O O O Hf O O Hf O O O Sc O Gd O O O O O Gd Sc", "tags": "1010111001001001011010101001001001000011101110100000010011100111011000101121211111112112222112121211112112212112222211111121211111112111122111111111111111", "positions_angstrom": [[3.258, 1.279, 9.837], [4.858, 1.587, 7.501], [4.727, 6.514, 9.375], [4.294, 5.002, 6.58], [0.147, 4.866, 11.79], [2.215, 1.799, 10.985], [2.146, 0.272, 13.72], [9.667, 4.363, 5.984], [8.791, 8.791, 8.127], [1.639, 5.477, 11.824], [9.619, 6.216, 7.647], [8.195, 3.984, 6.605], [3.656, 5.528, 10.088], [8.882, 0.385, 5.033], [7.023, 5.058, 6.249], [10.27, 4.545, 10.214], [2.601, 3.229, 5.768], [2.371, 0.776, 12.192], [9.048, 1.05, 12.218], [2.325, 1.642, 5.869], [1.502, 6.742, 16.546], [7.65, 1.052, 5.879], [0.617, 1.822, 10.584], [9.894, 7.629, 8.384], [6.074, 1.131, 14.995], [5.708, 5.776, 6.836], [1.197, 8.036, 6.108], [4.171, 5.064, 12.67], [0.794, 8.129, 7.705], [0.125, 5.529, 6.554], [5.64, 7.022, 10.633], [8.999, 10.402, 8.133], [2.305, 1.253, 7.472], [3.054, 8.137, 18.494], [0.942, 1.291, 5.126], [7.701, 0.554, 7.431], [5.988, 5.991, 8.424], [3.509, 1.893, 8.379], [7.9, 7.744, 11.399], [9.914, 8.836, 12.416], [3.105, 4.851, 11.489], [0.524, 9.231, 5.255], [7.036, 6.347, 11.105], [5.198, 1.056, 13.6], [0.799, 0.937, 14.358], [8.339, 3.732, 8.202], [0.619, 5.899, 15.477], [3.242, 3.494, 8.388], [4.696, 9.592, 6.945], [5.389, 7.23, 6.175], [7.774, 2.646, 5.826], [4.857, 0.524, 6.244], [4.173, 8.086, 6.852], [8.517, 2.785, 10.485], [3.883, 7.493, 8.346], [3.593, 0.827, 5.26], [8.755, 4.179, 9.698], [5.291, 2.493, 12.891], [9.57, 7.612, 11.47], [1.544, 5.079, 7.214], [6.196, 0.616, 5.345], [10.107, 3.862, 12.939], [2.721, 3.286, 11.308], [10.158, 7.543, 9.981], [0.556, 6.672, 5.487], [9.132, 0.345, 9.689], [7.028, 5.356, 12.36], [10.387, 0.167, 5.613], [2.803, 8.039, 5.992], [2.924, 4.26, 6.983], [9.522, 1.537, 10.749], [10.269, 0.291, 7.223], [7.778, 2.803, 18.497], [8.638, 1.121, 20.165], [6.209, 4.659, 21.143], [5.065, 3.784, 15.443], [1.934, 6.405, 22.12], [5.107, 6.386, 19.712], [3.271, 0.997, 18.421], [1.625, 6.671, 18.519], [6.456, 6.56, 16.625], [6.728, 2.764, 16.408], [5.729, 10.36, 12.698], [8.573, 8.238, 20.169], [9.62, 1.157, 21.898], [0.732, 1.053, 18.882], [2.7, 9.915, 20.297], [6.208, 1.158, 21.151], [8.406, 2.906, 22.245], [3.264, 8.157, 22.082], [7.097, 6.411, 20.525], [0.551, 8.318, 19.006], [2.899, 2.646, 16.559], [1.935, 9.902, 22.124], [4.169, 8.179, 20.222], [7.098, 2.908, 20.526], [1.894, 2.662, 18.29], [8.404, 6.401, 22.241], [10.072, 6.238, 18.266], [7.502, 6.627, 18.511], [10.061, 9.873, 17.3], [2.669, 6.289, 20.284], [9.621, 4.657, 21.885], [3.668, 0.751, 14.33], [5.771, 4.29, 13.602], [3.26, 1.155, 22.071], [0.183, 2.899, 21.182], [1.8, 4.925, 14.916], [7.098, 9.909, 20.529], [8.605, 4.667, 20.107], [10.375, 3.131, 17.884], [8.403, 9.903, 22.251], [0.182, 6.404, 21.184], [0.182, 9.903, 21.193], [6.207, 8.159, 21.152], [0.895, 4.652, 22.958], [4.21, 4.664, 20.3], [4.233, 1.122, 20.25], [7.205, 10.094, 16.305], [8.967, 4.604, 18.004], [3.317, 4.643, 16.19], [5.357, 9.446, 16.341], [9.62, 8.157, 21.894], [9.116, 8.181, 18.202], [3.262, 4.659, 22.07], [7.227, 4.687, 16.938], [2.396, 10.057, 16.504], [10.291, 6.998, 14.586], [5.756, 1.4, 17.418], [4.555, 6.143, 16.661], [4.112, 0.559, 16.476], [5.178, 9.884, 19.701], [0.894, 1.157, 22.967], [9.308, 1.187, 18.202], [8.418, 1.528, 16.309], [9.791, 4.954, 15.865], [2.555, 4.692, 18.163], [1.934, 2.904, 22.118], [0.893, 8.151, 22.965], [7.757, 10.024, 18.394], [1.711, 9.844, 18.309], [5.131, 2.944, 19.707], [7.656, 3.501, 14.413], [2.674, 2.946, 20.209], [8.632, 5.364, 14.112], [1.862, 9.205, 13.824], [7.764, 9.798, 12.552], [7.879, 5.495, 10.02], [9.7, 6.168, 12.188], [8.486, 10.007, 14.54], [7.863, 8.153, 16.49], [6.875, 6.1, 14.735], [9.436, 2.027, 14.195], [0.025, 9.031, 14.426]]}, "structure_after_r2SCAN": {"cell_angstrom": [10.5, 10.5, 28.0], "elements": "O O Si O Si Si Si O O O O Si O O O O O O O Si O Si O Si O Si Si O O Si O Si O O O O O Si O O Si O Si Si O O Si O O O O Si Si O O O Si O Si O O O O O O O O Si O Si Si O O O O O Hf O O Hf Hf Hf O O Hf O O O O O Hf O O Hf Hf Hf Hf O O O O O Hf O Hf O O O Hf O O O O O O O Hf Hf Hf Hf Hf O Hf Hf O O O O O O Hf O O Hf O O O Hf O O Hf O O O Sc O Gd O O O O O Gd Sc", "tags": "1010111001001001011010101001001001000011101110100000010011100111011000101121211111112112222112121211112112212112222211111121211111112111122111111111111111", "positions_angstrom": [[3.291, 1.297, 9.845], [4.858, 1.587, 7.501], [4.761, 6.55, 9.385], [4.294, 5.002, 6.58], [0.204, 4.925, 11.776], [2.288, 1.852, 11.014], [2.324, 0.4, 13.784], [9.667, 4.363, 5.984], [8.791, 8.791, 8.127], [1.694, 5.54, 11.789], [9.619, 6.216, 7.647], [8.195, 3.984, 6.605], [3.733, 5.543, 10.107], [8.882, 0.385, 5.033], [7.023, 5.058, 6.249], [10.287, 4.616, 10.206], [2.601, 3.229, 5.768], [2.508, 0.878, 12.247], [9.11, 1.068, 12.212], [2.325, 1.642, 5.869], [1.877, 6.578, 16.626], [7.65, 1.052, 5.879], [0.688, 1.839, 10.614], [9.894, 7.629, 8.384], [6.252, 1.38, 15.018], [5.708, 5.776, 6.836], [1.197, 8.036, 6.108], [4.232, 5.164, 12.688], [0.794, 8.129, 7.705], [0.125, 5.529, 6.554], [5.702, 7.106, 10.601], [8.999, 10.402, 8.133], [2.305, 1.253, 7.472], [3.229, 8.394, 18.532], [0.942, 1.291, 5.126], [7.701, 0.554, 7.431], [5.988, 5.991, 8.424], [3.509, 1.893, 8.379], [7.977, 7.801, 11.403], [10.016, 8.896, 12.428], [3.166, 4.906, 11.516], [0.524, 9.231, 5.255], [7.086, 6.421, 11.108], [5.32, 1.249, 13.668], [0.914, 0.985, 14.37], [8.339, 3.732, 8.202], [0.877, 5.98, 15.458], [3.242, 3.494, 8.388], [4.696, 9.592, 6.945], [5.389, 7.23, 6.175], [7.774, 2.646, 5.826], [4.857, 0.524, 6.244], [4.173, 8.086, 6.852], [8.587, 2.806, 10.484], [3.883, 7.493, 8.346], [3.593, 0.827, 5.26], [8.776, 4.205, 9.698], [5.389, 2.663, 12.906], [9.644, 7.674, 11.487], [1.544, 5.079, 7.214], [6.196, 0.616, 5.345], [10.189, 3.909, 12.917], [2.796, 3.339, 11.323], [10.184, 7.569, 9.979], [0.556, 6.672, 5.487], [9.185, 0.377, 9.671], [7.07, 5.48, 12.396], [10.387, 0.167, 5.613], [2.803, 8.039, 5.992], [2.924, 4.26, 6.983], [9.587, 1.552, 10.748], [10.269, 0.291, 7.223], [7.972, 3.104, 18.53], [8.837, 1.417, 20.202], [6.409, 4.942, 21.171], [5.221, 4.028, 15.497], [2.134, 6.688, 22.148], [5.309, 6.673, 19.755], [3.47, 1.284, 18.476], [1.85, 6.922, 18.59], [6.693, 6.824, 16.632], [6.898, 3.048, 16.429], [5.781, 10.516, 12.782], [8.773, 8.505, 20.2], [9.819, 1.439, 21.926], [0.929, 1.347, 18.938], [2.901, 10.187, 20.333], [6.407, 1.441, 21.178], [8.605, 3.189, 22.272], [3.464, 8.44, 22.109], [7.297, 6.694, 20.553], [0.755, 8.558, 19.022], [3.03, 2.957, 16.631], [2.134, 10.185, 22.151], [4.37, 8.461, 20.263], [7.298, 3.19, 20.553], [2.103, 2.949, 18.382], [8.603, 6.684, 22.268], [10.293, 6.532, 18.195], [7.728, 6.858, 18.541], [10.239, 10.169, 17.426], [2.872, 6.593, 20.333], [9.821, 4.94, 21.913], [3.798, 0.971, 14.411], [5.833, 4.433, 13.622], [3.46, 1.437, 22.099], [0.382, 3.182, 21.209], [2.049, 5.048, 14.815], [7.297, 10.191, 20.556], [8.825, 4.961, 20.136], [10.593, 3.455, 18.019], [8.603, 10.185, 22.278], [0.382, 6.687, 21.212], [0.381, 10.185, 21.221], [6.407, 8.441, 21.18], [1.094, 4.935, 22.985], [4.39, 4.942, 20.303], [4.442, 1.41, 20.302], [7.343, 10.388, 16.402], [9.159, 4.898, 18.046], [3.472, 4.955, 16.27], [5.505, 9.747, 16.41], [9.819, 8.44, 21.921], [9.312, 8.455, 18.248], [3.462, 4.941, 22.097], [7.469, 4.958, 16.918], [2.558, 10.328, 16.586], [10.603, 7.199, 14.701], [5.941, 1.666, 17.432], [4.81, 6.396, 16.63], [4.262, 0.837, 16.556], [5.373, 10.165, 19.758], [1.094, 1.44, 22.995], [9.508, 1.49, 18.266], [8.578, 1.776, 16.375], [10.026, 5.072, 15.849], [2.954, 4.938, 18.352], [2.133, 3.186, 22.146], [1.093, 8.434, 22.993], [7.928, 10.316, 18.465], [1.881, 10.125, 18.392], [5.34, 3.222, 19.754], [7.737, 3.681, 14.452], [2.894, 3.184, 20.28], [8.783, 5.46, 14.163], [2.088, 9.322, 13.878], [7.79, 9.842, 12.639], [7.886, 5.512, 10.032], [9.793, 6.244, 12.236], [8.622, 10.245, 14.588], [8.031, 8.461, 16.573], [7.146, 6.407, 14.752], [9.505, 2.07, 14.216], [0.205, 9.2, 14.388]]}, "run_times": ["melt and quench of 2 cells with the learned potential PET-MAD, 64 runs (154 atoms): 2,725 to 5,747 s each on 4 vCPUs (AMD EPYC, Intel Xeon).", "r²SCAN relaxation in VASP, 128 runs (154 atoms): 889 to 4,118 s each on 16 vCPUs (AMD EPYC, Intel Xeon).", "HSE06 single point in VASP, 4 runs (154 atoms): 1,072 to 1,148 s each on 16 vCPUs (AMD EPYC, Intel Xeon)."]}